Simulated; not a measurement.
{"formula": "YSc2Au2", "space_group": "P4/mbm", "property": "orbital make-up of the electronic states", "method": {"name": "r²SCAN, with Löwdin's projections of the states", "program": "our DFT code", "known_error": "In our tests on 61 crystals, our DFT code and VASP agreed within 0.05 eV on a centre and 1 point on a share nine times in ten, but another choice of orbitals often changes a share by 10 to 60% of itself, and typically moves a centre by 0.1 eV, or by 0.3 for an early metal's d and 0.7 for a metal's p."}, "notes": ["Our DFT code projects the states on free atoms' orbitals, made orthogonal by Löwdin's method, and our own script averages over energy, so counts and shares are approximate.", "A shell's centre is the mean energy of the middle 80% of its filled states, over all its element's atoms, and its marks are the means around their 10% and 90% points. Its count includes its share of the bonds, so a formally empty shell has one too.", "Energies are from the Fermi level, and states are counted down to −12 eV, or −17 for Y 4d and Sc 3d. A shell may have gaps between its marks, so its centre is a mean and needn't be a level. Weight in a distant band can pull a mark far out, and the centre too.", "Densities of states are of both spins, and are converged to about 5%, except beside narrow peaks and in dips. Those at the Fermi level are averaged over about 0.1 eV, so beside a steep edge they take in its tail.", "The rest of the states lies in shells that aren't named, such as most elements' outer s, or in no orbital, as between the atoms. Most metals' empty p shells aren't projected on, so their neighbours' counts and shares take in part of that weight.", "The d shells of Y and Sc are wide enough to take in part of the neighbours' states, so their weight in the filled states and at the Fermi level can be too high.", "These states are calculated without spin–orbit coupling, which would split Au 5d."], "caution": "The crystal's structure or ground state is in some doubt; see the notes after the results.", "structure": {"cell": {"a": 7.878, "c": 3.57}, "sites": [["Y", "2a", 0, 0, 0], ["Sc", "4h", 0.1597, 0.6597, 0.5], ["Au", "4g", 0.3663, 0.8663, 0]], "relaxed_in": "r²SCAN", "starting_structure": "a calculated one from the Alexandria database"}, "values": {"filled_shells": {"Y 4d": {"electrons_per_atom": 2.2, "centre_eV": -1.59, "lower_mark_eV": -5.3, "upper_mark_eV": -0.1}, "Sc 3d": {"electrons_per_atom": 1.8, "centre_eV": -1.8, "lower_mark_eV": -5.5, "upper_mark_eV": -0.1}, "Au 5d": {"electrons_per_atom": 9.6, "centre_eV": -5.16, "lower_mark_eV": -5.8, "upper_mark_eV": -4.3}}, "states_at_the_fermi_level_per_eV_per_atom": 1.23, "mean_states_per_eV_per_atom_in_ranges_from_the_fermi_level": {"−1.5 to 0 eV": 0.69, "−0.3 to 0 eV": 1.15, "0 to 0.3 eV": 1.06, "0 to 1.5 eV": 1.19}, "shares_at_the_fermi_level_percent": {"Sc 3d": 49, "Y 4d": 28, "Au 5d": 3, "the rest": 20}, "states_at_the_fermi_level_per_eV_per_atom_of_its_element": {"Y 4d": 1.75, "Sc 3d": 1.51, "Au 5d": 0.09}}, "ground_state": {"method": "r²SCAN", "program": "our DFT code", "energy_above_hull_meV_per_atom": 119, "magnetic_order": "ferromagnetic", "kind_of_order_is_decided_in_this_method": false}, "notes_on_the_results": {"notes": ["Within 1.5 eV of the Fermi level the density of states, per eV and atom and averaged over about 0.1 eV, is highest (1.79) at +1.05 eV. Within 1.5 eV of the Fermi level it is lowest (0.32) at −1.30 eV.", "The remaining notes are on the crystal's structure and ground state.", "The magnetic order is undecided, since the lowest states are too close to rank with confidence. DFT often gives a metal weak moments that the real one lacks, so this one's may not be real.", "The moments vanish in a run with spin–orbit coupling, so the magnetic order that is given may exist only without it."]}, "run_times": {"this_property": ["Our DFT code, r²SCAN single point with density of states (10 atoms, 250 k-points, 1,458-point k-mesh for the density of states, spin-polarised): 45 s on 16 vCPUs (AMD EPYC)."]}}